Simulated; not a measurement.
{"formula": "Sr3PbBr8", "space_group": "C222", "property": "refractive index and optical absorption", "method": {"name": "r²SCAN+rVV10 by independent particles, moved to HSE06's gap, without excitons, local fields, phonons or spin–orbit coupling", "program": "dft", "known_error": "In our tests on 54 crystals with direct gaps over 1.2 eV, it missed the refractive index measured below the gap by 3% on average, while Abbe numbers were about a quarter too high, and absorption near the edge was often only half the measured."}, "notes": ["The onsets share the error of HSE06's gap. In our tests on ten halides of Tl or Pb, HSE06 without spin–orbit coupling missed the measured gap by 0.3 eV on average, either way.", "In our tests on five halides of Tl or Pb, HSE06's gap with the coupling was 0.4 to 1.0 eV narrower than the measured one.", "Coordinates of k are in the reciprocal axes of the conventional cell.", "The remaining notes are on the crystal's structure and ground state.", "Without spin–orbit coupling, the gap in r²SCAN+rVV10 of a halide of Tl or Pb is typically about 10% too narrow.", "With spin–orbit coupling a gap in r²SCAN+rVV10 is usually too narrow, so it needn't be nearer the real one than the gap without."], "caution": "Some of these results are doubtful; see the notes after them.", "values": {"refractive_index_at_long_wavelengths": 1.79, "electronic_permittivity": 3.19, "refractive_index_at_589_nm": 1.83, "refractive_index_at_589_nm_by_polarisation": {"along a": 1.82, "along b": 1.83, "along c": 1.85}, "birefringence_at_long_wavelengths": 0.028, "birefringence_at_589_nm": 0.031, "abbe_number": 25, "onset_of_direct_absorption_at_1_per_μm_eV": 5.06, "onset_above_band_gap_eV": 0.17, "onset_of_direct_absorption_at_10_per_μm_eV": 5.1, "direct_absorption_at_589_nm_per_μm": 0, "efficiency_of_an_ideal_solar_cell_0.5_μm_thick_by_direct_absorption_percent": 0.0}, "structure": {"cell": {"a": 8.249, "b": 13.02, "c": 8.828}, "sites": [["Sr", "2a", 0, 0, 0], ["Sr", "4k", 0.25, 0.25, 0.7492], ["Pb", "2d", 0, 0, 0.5], ["Br", "4g", 0, 0.2328, 0], ["Br", "4h", 0, 0.2327, 0.5], ["Br", "8l", 0.2522, 0.0161, 0.7495]], "relaxed_in": "r²SCAN+rVV10", "starting_structure": "a calculated one from the Alexandria database"}, "ground_state": {"method": "r²SCAN+rVV10", "program": "dft", "energy_above_hull_meV_per_atom": 78, "magnetic_order": "none"}, "notes_on_the_results": {"notes": ["Every transition is moved up by 0.48 eV, which makes the least direct gap 5.06 eV, as in HSE06. The band gap in HSE06 is 4.89 eV, and without phonons nothing is absorbed between the two.", "The transition across r²SCAN+rVV10's least direct gap, at the zone-boundary point k = (0, 0, 0.5), is allowed: its Kane energy 2|p|²/m is 1.86 eV, as a mean over polarisations (0.00 along a, 0.00 along b and 5.6 along c).", "The polarisations' onsets lie close together: their spread, from where one reaches 1 per μm to where all do, is 0.02 eV.", "Up to 12 eV, the mean ε₂, smoothed by 0.1 eV, has peaks of 3.7 at 5.4 eV, 5.4 at 6.3 eV, 3.7 at 7.0 eV and 3.8 at 9.4 eV.", "Spin–orbit coupling, which is left out, narrows the least direct gap by 0.82 eV, and may move the onsets by as much."]}, "run_times": {"this_property": ["HSE06 single point with band energies (12 atoms, 3×3×3 k-mesh, bands at 7 k-points): 36 s on 16 vCPUs (Intel Xeon).", "r²SCAN+rVV10 single point with independent-particle optics (12 atoms, 48 k-points, 145 bands, k·p interpolation between the k-points): 3.0 min on 4 vCPUs (Intel Xeon).", "r²SCAN+rVV10 single point with independent-particle optics (12 atoms, 48 k-points, 1 k-point for the optics, 57 empty bands): 86 s on 4 vCPUs (Intel Xeon).", "Together these used 28 vCPU-minutes."]}}